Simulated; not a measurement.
{"formula": "Y6CTe5", "space_group": "C2/m", "property": "optical response and colour of a metal", "method": {"name": "r²SCAN+rVV10", "program": "dft", "known_error": "In our tests on 21 metals, its reflectance near 633 nm missed the measured one by 4 percentage points in the median, but by 19 to 28 in copper, TiN and AuAl₂, and in an earlier test by 38 in VN."}, "notes": ["The spectrum is that of independent particles, without local fields or spin–orbit coupling. The free electrons' damping isn't calculated, but taken as 0.1 eV. The transitions between bands are smeared by 0.1 eV, and their lifetimes, which would smooth peaks and dips, are left out.", "A reflectance is a flat surface's at normal incidence, and the colour is that of its mirror reflection in daylight. They and ε are means over polarisations. The film is free-standing and has that mean ε, and the sunlight is AM1.5G. The sphere is far smaller than the wavelength, and a value for a range is a mean over photon energy. The dip is the lowest clear local minimum from 390 to 750 nm, and its place is only rough.", "The lowest plasmon is taken as the first energy at which ε₁ rises through zero with an ε₂ under 2, or under 5 if that zero is sharp. The strongest peak of energy loss can lie far higher."], "values": {"unscreened_plasma_energy_of_free_electrons_eV": 2.86, "least_unscreened_plasma_energy_over_polarisations_eV": 2.74, "polarisation_of_plasmon_and_onset": "none, as they are those of the mean ε", "lowest_plasmon_eV": 0.93, "interband_onset_eV": null, "width_of_clear_window_above_plasmon_eV": 0.0, "reflectance_percent": {"450 nm": 28, "550 nm": 21, "633 nm": 20, "650 nm": 21}, "permittivity_at_633_nm": {"ε1": 3.9, "ε2": 4.0}, "dip_in_reflectance": {"wavelength_nm": 580, "reflectance_percent": 19}, "interband_ε2": {"0.5 eV": 18, "0.75 eV": 5.0, "1 eV": 5.3, "1.25 eV": 12, "1.5 eV": 6.5, "2 eV": 3.7, "3 eV": 6.0, "5 eV": 11}, "colour_CIELAB": {"L*": 54, "a*": 0, "b*": -11, "C*": 11}, "sunlight_absorbed_by_an_opaque_piece_percent": 66, "daylight_through_a_10_nm_film_percent": 67, "width_of_hyperbolic_range_eV": 0.0, "absorption_of_a_small_sphere_in_water_um2_per_um3": {"400 to 700 nm": 10, "700 to 1350 nm": 13}, "mean_interband_ε2_from_800_to_2500_nm": 8.1}, "structure": {"cell": {"a": 7.402, "b": 12.738, "c": 7.282, "beta": 109.48}, "sites": [["Y", "4i", 0.2045, 0, 0.7757], ["Y", "8j", 0.2097, 0.1406, 0.2115], ["C", "2a", 0, 0, 0], ["Te", "2d", 0, 0.5, 0.5], ["Te", "4g", 0, 0.336, 0], ["Te", "4h", 0, 0.18, 0.5]], "relaxed_in": "r²SCAN+rVV10", "starting_structure": "a calculated one from the Alexandria database"}, "ground_state": {"method": "r²SCAN+rVV10", "program": "dft", "energy_above_hull_meV_per_atom": 0, "magnetic_order": "none"}, "notes_on_the_results": {"notes": ["The free electrons' plasma energy is 2.86 eV (2.9 at 23° from a, 2.9 at 43° from c and 2.7 along b). With the transitions between bands, the lowest plasmon lies at 0.93 eV, where the mean ε₁ rises through zero and ε₂, with the free electrons' part, is 4.4. With such a loss a zero counts only if its width is under a fifth of its energy, and this one's width is 0.15 eV, which depends on the assumed damping.", "Up to 8 eV, the mean ε₂ of the transitions between bands has local peaks of 12 at 1.2 eV and 11 at 5.2 eV. It is already over 1 at 0.3 eV, the lowest energy that is looked at, so no onset is given. It is over 1 at the plasmon, so no clear window, in which it would stay under 1, opens there.", "At 633 nm, depending on the polarisation, the reflectance runs from 19 to 21%, a contrast of 3 points by the unrounded values.", "Between 0.5 and 5 eV, a small sphere of it in water absorbs with its most prominent peak at 0.88 eV, where its cross-section for each volume is 21 μm² per μm³ and ε is −2.4 + 3.1i for the polarisation that absorbs most. By 5 eV that cross-section has risen further, to 33. The sphere's plasmon needs ε₁ near −3.5 and a small ε₂.", "From 5.62 eV to 6.02 eV, ε₁ is negative for one polarisation and positive for another, and that is the widest of several such stretches. But to count as hyperbolic it has to be larger in size than ε₂ in both, and no such range is 0.05 eV wide. Within that stretch it comes nearest at 5.77 eV, where ε is −0.44 + 9.5i along a and 0.43 + 9.0i perpendicular to the ab plane."]}, "run_times": {"this_property": ["r²SCAN+rVV10 single point with independent-particle optics (12 atoms, 192 k-points, 196 bands, k·p interpolation between the k-points): 67 s on 16 vCPUs (AMD EPYC)."]}}